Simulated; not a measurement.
{"formula": "ZnTe", "space_group": "P4_2/mnm", "property": "relaxed structure and formation energy", "method": {"name": "r²SCAN+rVV10", "program": "dft"}, "notes": ["A learned potential took the relaxation's first steps, and DFT finished it. No distortion of lower symmetry was looked for, except any that an order of spins or orbitals brings, so the crystal may be unstable against one.", "The values with spin–orbit coupling rest on a further run, with no atom moved. All the others leave it out.", "The hull is built from a list of measured and predicted phases of these elements, in the same method. Most of those were relaxed by a learned potential and then loosely by DFT, which in a few left the potential's cell as it was.", "The formation energy is relative to hcp Zn and trigonal Te.", "The gap in r²SCAN+rVV10 is typically 20 to 30% too narrow, by our tests.", "With spin–orbit coupling a gap in r²SCAN+rVV10 is usually too narrow, so it needn't be nearer the real one than the gap without."], "values": {"formation_energy_eV_per_atom": -0.467, "energy_above_hull_meV_per_atom": 67, "cohesive_energy_eV_per_atom": 2.56, "band_gap_eV": 1.95, "gap_is_direct": true, "least_direct_gap_eV": 1.95, "density_g_per_cm3": 5.42, "volume_Å3_per_atom": 29.58, "magnetic_order": "none", "formation_energy_with_spin_orbit_eV_per_atom": -0.458, "band_gap_with_spin_orbit_eV": 1.68, "least_direct_gap_with_spin_orbit_eV": 1.68, "dimensions_of_bonding": 3, "is_polar": false, "nearest_neighbours_Å": {"Zn–Te": 2.61}, "neighbours": {"Zn": "4 Te (2 at 2.61 and 2 at 2.67 Å) [ZnTe₄ tetrahedron, angles 95 to 112°]", "Te": "4 Zn (2 at 2.61 and 2 at 2.67 Å)"}, "shortest_distances_of_other_pairs_Å": {"Zn–Zn": 3.59}, "lowest_mixture_of_other_formulas": [{"formula": "ZnTe2", "space_group": "Pa-3", "share_of_atoms": 0.75, "formation_energy_eV_per_atom": -0.228, "structure_is_by_analogy": true}, {"formula": "Zn", "share_of_atoms": 0.25}], "energy_above_that_mixture_meV_per_atom": -296}, "measured": ["Measured on ZnTe (F-43m): band gap 2.26 eV (298 K).", "Measured on ZnTe (F-43m): band gap 2.39 eV (2 K).", "Measured on ZnTe (cubic, F-43m): band gap 2.2 eV (298 K).", "Measured on ZnTe (zincblende, F-43m): band gap 2.3 eV.", "Measured on ZnTe (zinc blende, F-43m): band gap 2.25 eV.", "Measured on ZnTe (F-43m): cohesive energy 109 kcal/mol.", "Measured on ZnTe (F-43m): cohesive energy 2.4 eV per atom.", "Measured on ZnTe (F-43m): density 5.7 g/cm³ (300 K).", "Measured on ZnTe (sphalerite, F-43m): density 5.68 g/cm³.", "Measured on ZnTe (F-43m): density 5.636 g/cm³ (300 K).", "Measured on ZnTe (F-43m): formation enthalpy -28.1 kcal/mol (298 K).", "Measured on ZnTe (F-43m): formation enthalpy -117.57 kJ/mol.", "Measured on ZnTe (zincblende, F-43m): formation enthalpy -120.5 kJ/mol (298 K).", "Measured on ZnTe (F-43m): volume 28.22 Å³/atom (diffraction).", "Measured on ZnTe (F-43m): volume 28.08 Å³/atom (diffraction)."], "structure": {"cell": {"a": 7.39, "c": 4.333}, "sites": [["Zn", "4f", 0.1718, 0.1718, 0], ["Te", "4g", 0.1888, 0.8112, 0]], "relaxed_in": "r²SCAN+rVV10", "before_relaxation": {"source": "a calculated one from the Alexandria database", "space_group": "P4_2/mnm", "cell": {"a": 7.535, "c": 4.383}, "sites": [["Zn", "4f", 0.1731, 0.1731, 0], ["Te", "4g", 0.186, 0.814, 0]]}}, "notes_on_the_results": {"notes": ["Through its 4 Te, Zn shares an edge with 1 Zn, and corners with 10 Zn (Zn–Te–Zn 112 to 114°).", "The crystal lies 67 meV per atom above another structure of this formula, a measured one (COD 1540181) in space group F-43m. That structure has a formation energy of −0.534 eV per atom and 28.1 Å³ per atom, and is listed with 2 atoms in its primitive cell. On its own mesh of k-points, that structure's gap is 1.9 eV in r²SCAN+rVV10.", "No moments survive from a start with parallel spins.", "The band gap is direct, at Γ."], "on_the_method": {"known_error": "On compounds with a large volume per atom in our tests, it missed measured formation enthalpies by 0.06 eV per atom and volumes by 1.7% on average. Its competing phases and elements may have used any of our builds. Put on one zero, their energies agreed within 0.13 meV per atom in nine of ten, but about one magnetic run in fifty ended in another state."}}, "run_times": {"relaxation_and_ground_state": ["The learned potential PET-MAD, first guess at the structure, which DFT may not use (8 atoms): 11 s on 4 vCPUs (AMD EPYC).", "r²SCAN+rVV10 single point, 3 runs (8 atoms): from 6 s (24 k-points) to 13 s (54 k-points, spin-polarised) on 4 vCPUs (AMD EPYC), summing to 30 s.", "r²SCAN+rVV10 relaxation (8 atoms, 54 k-points, 5 steps): 12 s on 4 vCPUs (AMD EPYC).", "r²SCAN+rVV10 single point with band energies, 2 runs (8 atoms, 54 k-points): 7 s (bands at 3 k-points) and 13 s (bands at 46 k-points) on 4 vCPUs (AMD EPYC).", "r²SCAN+rVV10+SOC single point with band energies, 2 runs (8 atoms, 24 k-points): 5 s (with a search for the band edges over many further k-points) and 7 s (bands at 10 k-points) on 16 vCPUs (AMD EPYC).", "Together these used 8.1 vCPU-minutes."]}}